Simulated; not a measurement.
{"layers_of": "F", "formula": "F", "series": "Only the coverage changes.", "face": "η₂-CuAl(001)", "about": "Part of a network of reactions for the thermal atomic layer deposition of CuAl on itself. The slab was cut from the crystal at rev-vdW-DF2's lattice (a = 12.064, b = 4.085, c = 6.914 Å), and is 11.3 Å thick, with its lowest 70% of atoms held and Al and Cu outermost. That cell is monoclinic, with β = 124.9°. In rev-vdW-DF2 it had the lowest surface energy of 43 endings of 6 low-index faces that aren't polar, each in its smallest cell, at chemical potentials midway between those of the film's equilibria with its two neighbouring solids. In rev-vdW-DF2's tests of this slab with Cl, CO and an adatom, a finer k-mesh than the energies' moved an energy of adsorption by up to 0.02 eV (1.6%), a wider cell (where the site was the same) by 0.01 eV (1.1%), and more held layers by 0.05 eV (3.6%), where the percentages are of those energies' mean size. The film is taken to be this form of the crystal, though it may grow in another, or be amorphous.", "method": "Plane-wave PAW DFT in our DFT code. rev-vdW-DF2 made the structures and vibrations, from starts that learned potentials proposed, and r²SCAN+rVV10, optB88-vdW and RPBE are single points on those structures. optB88-vdW is close kin to rev-vdW-DF2, so their agreement shows little. RPBE has no dispersion, so it binds large fragments too weakly, to the slab and to each other. A star marks what is adsorbed. Energies are electronic, with no zero-point energy unless they say so. PET-MAD ran with D3 dispersion. The slab is Al60Cu55, with its lowest 80 atoms held, in a cell of 1.23 nm² by 27.5 Å, with a dipole correction. Its k-mesh is 2×2 shifted for structures and 3×3 shifted for energies, which are extrapolated from a Gaussian smearing of 0.2 eV. Each energy had a search for lower electronic states. rev-vdW-DF2's also tested for a magnet, and the other methods have spin only where it found one. Each layer is the lowest that was found with every copy whole and touching the slab, and with no atom of the slab over about 1.8 Å from its site. It has to repeat with the cell, so an order that doesn't fit is missed. Copies may not come within bonding distance, of about 1.25 single bonds, except by metal, Si or B atoms, or as bare P. Nothing here tests a layer against breaking up, or against a compound of the film.", "known_errors": ["Against 9 binding energies of H, O and small molecules on Ru, Rh and Ir, derived from measurements, the mean absolute error was 0.33 eV (29% of the mean size) in rev-vdW-DF2, 0.49 (43%) in r²SCAN+rVV10, 0.33 (29%) in optB88-vdW and 0.29 (25%) in RPBE. In rev-vdW-DF2, all of them were too strong. RPBE's error is mostly that of NH₃ and two alkanes, which it binds too weakly or not at all. In rev-vdW-DF2, 7 differences between them of over 0.2 eV (0.61 on average) were 25% off, and 100% had the right sign. So rev-vdW-DF2 missed our pass mark (0.2 eV and 25%, with differences under 50% off and 85% right in sign). Trends between faces are barely tested. No measured case had a halogen, a precursor or a large ligand, or was on Mo or a compound.", "Against the 7 densest layers seen in vacuum on Ru and Rh, the mean absolute error was 0.10 of a layer (17% of the mean size) in rev-vdW-DF2, 0.14 (23%) in r²SCAN+rVV10, 0.10 (17%) in optB88-vdW and 0.08 (14%) in RPBE. Ours end where one more molecule binds by under 30 kT, partly at assumed temperatures, and Cl's and Br's were 56% and 31% too dense in rev-vdW-DF2, though slow sticking may limit the measured ones. Against 2 measured falls of binding with coverage on Ru, the mean absolute error was 0.18 eV (41% of the mean size) in rev-vdW-DF2, 0.15 (34%) in r²SCAN+rVV10, 0.18 (40%) in optB88-vdW and 0.07 (16%) in RPBE. So rev-vdW-DF2 met our pass mark (20% in the layers, and 0.2 eV and 50% in the falls). No measured case was of a large ligand, or on Mo or a compound.", "For 42 random fragments and faces, a search twice as long from another seed differed by 0.010 eV a copy on average over 216 counts (4% of their mean change with coverage), and 0.24 at worst, where no atom of the slab had moved by over 0.8 Å. Where one had, it was 0.037 eV a copy on average over 69 counts (11% of their mean change with coverage), and 0.23 at worst.", "In 54 random cases with no spin in the narrower cells, VASP's r²SCAN+rVV10 gave the changes in a copy's mean energy with coverage within 0.011 eV of this program's on average (2.4% of their mean size), and 0.05 eV at worst."], "search": "At each count the learned potential PET-MAD began 64 to 80 relaxations, of ordered and random arrangements and of changes to the lowest. Another learned potential also ranked the lowest, with short anneals. DFT relaxed up to 4 of each count, and a lower one may exist.", "reaction": "½ F2(g) → F*", "how_to_read": "A further copy's energy is the mean for those added since the row before. Structures have z from the clean slab's highest atom. Only the last listed copy vibrates, with everything else still, and it needn't be a typical one.", "clean_face_in_rev-vdW-DF2": {"sides_Å": [[11.86, 0.0], [-5.73, 10.39]], "repeats_of_its_smallest_cell": 5, "work_function_eV": 4.09, "highest_atoms_Å": "Cu -0.30 7.53 -1.24; Cu -3.82 9.61 -1.24; Cu 3.22 5.45 -1.24; Cu 6.74 3.37 -1.24; Cu 10.25 1.30 -1.24; Cu 7.70 0.99 -1.13; Cu 4.18 3.06 -1.13; Cu 5.49 9.30 -1.13; Cu -2.85 7.22 -1.13; Cu 0.66 5.14 -1.13; Al -1.62 9.31 -0.19; Al 0.59 1.00 -0.19; Al 1.90 7.24 -0.19; Al 5.42 5.16 -0.19; Al 8.94 3.08 -0.19; Cu 0.84 9.46 -0.05; Cu 3.05 1.15 -0.05; Cu 4.36 7.38 -0.05; Cu 7.88 5.30 -0.05; Cu -0.47 3.23 -0.05; Al 5.52 1.32 0.00; Al 2.00 3.39 0.00; Al 3.31 9.63 0.00; Al 6.83 7.55 0.00; Al -1.51 5.47 0.00"}, "layers": [{"copies": 1, "per_nm²": 0.8, "each_further_copy_eV": {"rev-vdW-DF2": -4.63, "r²SCAN+rVV10": -4.8, "optB88-vdW": -4.74, "RPBE": -4.42, "range": "0.38 eV, 8% of their mean size (0.17 eV without RPBE)", "signs": "agree"}, "in_rev-vdW-DF2": {"copies_by_their_bonds": {"F to 1 Al": 1}, "bonds_to_the_slab_Å": {"F–Al": "1.69"}, "mean_bader_charge_e": -0.9, "work_function_eV": 4.51, "largest_move_of_a_slab_atom_Å": 0.33, "the_last_copy's_wavenumbers_cm-1": "98 99 566", "structure_Å": "F -1.12 6.13 1.87"}}, {"copies": 3, "per_nm²": 2.4, "each_further_copy_eV": {"rev-vdW-DF2": -4.53, "r²SCAN+rVV10": -4.68, "optB88-vdW": -4.64, "RPBE": -4.3, "range": "0.38 eV, 8% of their mean size (0.15 eV without RPBE)", "signs": "agree"}, "mean_of_all_copies_eV": {"rev-vdW-DF2": -4.56, "r²SCAN+rVV10": -4.72, "optB88-vdW": -4.67, "RPBE": -4.34}, "in_rev-vdW-DF2": {"copies_by_their_bonds": {"F to 1 Al": 3}, "bonds_to_the_slab_Å": {"F–Al": "1.68 to 1.69"}, "to_the_nearest_other_copy_Å": "5.93", "mean_bader_charge_e": -0.9, "work_function_eV": 5.34, "largest_move_of_a_slab_atom_Å": 0.45, "the_last_copy's_wavenumbers_cm-1": "95 96 574", "structure_Å": "F 2.37 4.06 1.83; F 8.54 2.41 1.80; F 7.24 8.19 1.83"}}, {"copies": 5, "per_nm²": 4.1, "each_further_copy_eV": {"rev-vdW-DF2": -4.36, "r²SCAN+rVV10": -4.5, "optB88-vdW": -4.47, "RPBE": -4.14, "range": "0.36 eV, 8% of their mean size (0.14 eV without RPBE)", "signs": "agree"}, "mean_of_all_copies_eV": {"rev-vdW-DF2": -4.48, "r²SCAN+rVV10": -4.63, "optB88-vdW": -4.59, "RPBE": -4.26}, "in_rev-vdW-DF2": {"copies_by_their_bonds": {"F to 1 Al": 5}, "bonds_to_the_slab_Å": {"F–Al": "1.68"}, "to_the_nearest_other_copy_Å": "4.08 to 4.09", "mean_bader_charge_e": -0.89, "work_function_eV": 6.13, "largest_move_of_a_slab_atom_Å": 0.32, "the_last_copy's_wavenumbers_cm-1": "89 92 587", "structure_Å": "F 5.94 2.03 1.81; F 2.43 4.11 1.81; F -1.09 6.19 1.81; F 3.74 10.34 1.81; F 7.25 8.26 1.81"}}, {"copies": 8, "per_nm²": 6.5, "mean_of_all_copies_eV": {"rev-vdW-DF2": -4.41, "r²SCAN+rVV10": -4.59, "optB88-vdW": -4.53, "RPBE": -4.14}, "in_rev-vdW-DF2": {"copies_by_their_bonds": {"F to 1 Al": 5, "F to 2 Al": 3}, "bonds_to_the_slab_Å": {"F–Al": "1.66 to 1.90"}, "to_the_nearest_other_copy_Å": "2.77 to 3.82", "mean_bader_charge_e": -0.9, "work_function_eV": 5.78, "largest_move_of_a_slab_atom_Å": 1.47, "the_last_copy_is_bonded": "F to 1 Al", "the_last_copy's_wavenumbers_cm-1": "93 95 574", "structure_Å": "F -1.44 6.56 1.50; F 5.47 3.82 1.55; F 1.39 6.81 1.83; F 7.86 2.44 1.53; F 5.54 0.91 1.33; F 2.52 3.95 1.84; F -2.16 9.24 1.80; F -0.01 0.18 1.80"}}, {"copies": 10, "per_nm²": 8.1, "mean_of_all_copies_eV": {"rev-vdW-DF2": -4.37, "r²SCAN+rVV10": -4.56, "optB88-vdW": -4.48, "RPBE": -4.08}, "in_rev-vdW-DF2": {"copies_by_their_bonds": {"F to 1 Al": 6, "F to 2 Al": 4}, "bonds_to_the_slab_Å": {"F–Al": "1.67 to 1.91"}, "to_the_nearest_other_copy_Å": "2.63 to 3.02", "mean_bader_charge_e": -0.89, "work_function_eV": 5.94, "largest_move_of_a_slab_atom_Å": 1.69, "the_last_copy_is_bonded": "F to 1 Al", "the_last_copy's_wavenumbers_cm-1": "95 105 595", "structure_Å": "F -1.76 7.44 1.49; F -0.78 4.96 1.69; F 2.50 4.13 1.75; F -2.31 10.14 1.75; F 5.78 0.79 1.26; F 5.49 3.75 1.53; F -4.33 8.07 1.58; F 7.94 2.49 1.53; F 0.26 0.29 1.80; F 3.36 10.19 1.82"}}, {"copies": 13, "per_nm²": 10.6, "mean_of_all_copies_eV": {"rev-vdW-DF2": -4.32, "r²SCAN+rVV10": -4.53, "optB88-vdW": -4.44, "RPBE": -4.0}, "in_rev-vdW-DF2": {"copies_by_their_bonds": {"F to 2 Al": 7, "F to 1 Al": 4, "F to 1 Al and 1 Cu": 2}, "bonds_to_the_slab_Å": {"F–Al": "1.67 to 1.91", "F–Cu": "2.01 to 2.25"}, "to_the_nearest_other_copy_Å": "2.44 to 2.88", "mean_bader_charge_e": -0.9, "work_function_eV": 5.62, "largest_move_of_a_slab_atom_Å": 1.74, "the_last_copy_is_bonded": "F to 2 Al", "the_last_copy's_wavenumbers_cm-1": "226 335 434", "structure_Å": "F 4.39 8.53 1.80; F -1.58 8.71 1.82; F 5.14 3.91 1.59; F 9.44 4.04 1.14; F -0.51 5.83 1.52; F 9.59 1.37 1.85; F 4.98 1.04 1.36; F 2.48 9.97 0.94; F 1.80 7.38 1.57; F 7.34 2.41 1.62; F 1.93 4.54 1.59; F 7.32 8.10 1.89; F -0.14 0.19 1.60"}}, {"copies": 16, "per_nm²": 13.0, "mean_of_all_copies_eV": {"rev-vdW-DF2": -4.22, "r²SCAN+rVV10": -4.44, "optB88-vdW": -4.34, "RPBE": -3.88}, "in_rev-vdW-DF2": {"copies_by_their_bonds": {"F to 2 Al": 9, "F to 1 Al": 4, "F to 1 Al and 1 Cu": 3}, "bonds_to_the_slab_Å": {"F–Al": "1.67 to 1.99", "F–Cu": "2.02 to 2.09"}, "to_the_nearest_other_copy_Å": "2.43 to 2.77", "mean_bader_charge_e": -0.89, "work_function_eV": 5.89, "largest_move_of_a_slab_atom_Å": 1.75, "the_last_copy_is_bonded": "F to 1 Al", "the_last_copy's_wavenumbers_cm-1": "135 189 592", "structure_Å": "F 5.04 2.80 1.67; F 1.68 5.97 1.51; F 3.98 -0.14 0.90; F -1.17 6.47 1.55; F 9.08 8.37 2.05; F 2.88 8.42 1.05; F 2.48 3.50 2.12; F 1.07 -0.44 1.66; F 8.48 2.08 1.81; F 4.93 5.47 1.69; F -2.24 4.19 0.80; F 0.56 11.09 0.94; F 5.80 7.96 1.24; F 4.71 10.46 1.43; F 7.71 6.43 1.45; F 0.02 8.72 2.31"}}], "denser_layers": "With 17 copies PET-MAD's relaxations left no such layer: one of the slab's atoms left its site (32 starts). DFT didn't try that count. So the last row is where the search ended, and a real layer may saturate before or after it.", "lower_structures": ["In rev-vdW-DF2, with 13 in the cell, a start in which one of the slab's atoms left its site ended 1.38 eV a cell lower, so that layer is at best metastable.", "In rev-vdW-DF2, with 16 in the cell, a start in which one of the slab's atoms left its site ended 1.66 eV a cell lower, so that layer is at best metastable."], "whether_the_methods_agree_on_further_copies": {"margin_eV": 0.05, "on_each_member's_sign": {"agree": 3, "disagree": 0}, "on_each_pair's_order": {"agree": 3, "disagree": 0}}, "doubts": ["Some of these results are doubtful; see the notes after them."], "notes_on_the_results": {"doubts": ["The layer of 15 has no energy. In DFT one of the slab's atoms left its site.", "With 8, 10, 13, 16 in the cell, atoms of the slab move by up to 1.8 Å, which the listed structures don't show. So those energies include a lifting of atoms or a rebuilding of the face, which wasn't searched for itself. They can lie several eV a cell above the lowest, so no further copy's energy is listed between such a row and the next."]}, "run_times": ["a search for a fragment's layers with the learned potential PET-MAD (135 atoms): 3,906 s on 16 vCPUs (AMD EPYC).", "anneals by molecular dynamics, and relaxations with a learned potential, and not DFT, 8 runs (116 to 131 atoms): 109 to 142 s each on one shared H100.", "relaxations with a learned potential, and not DFT, 8 runs (116 to 131 atoms): 1 to 3 s each on one shared H100.", "rev-vdW-DF2 relaxation of a slab in our DFT code, 36 runs (115 to 131 atoms): 71 to 778 s each on 16 vCPUs (AMD EPYC, Intel Xeon).", "rev-vdW-DF2 single point on a slab in our DFT code, with a search for lower electronic states, 9 runs (115 to 131 atoms): 61 to 1,200 s each on 16 vCPUs (AMD EPYC, Intel Xeon).", "r²SCAN+rVV10 single point on a slab in our DFT code, with a search for lower electronic states, 8 runs (115 to 131 atoms): 171 to 650 s each on 16 vCPUs (AMD EPYC, Intel Xeon).", "optB88-vdW single point on a slab in our DFT code, with a search for lower electronic states, 8 runs (115 to 131 atoms): 55 to 266 s each on 16 vCPUs (AMD EPYC, Intel Xeon).", "RPBE single point on a slab in our DFT code, with a search for lower electronic states, 8 runs (115 to 131 atoms): 43 to 159 s each on 16 vCPUs (AMD EPYC, Intel Xeon).", "rev-vdW-DF2 force constants of an adsorbate by finite differences in our DFT code, 7 runs (116 to 131 atoms): 134 to 472 s each on 16 vCPUs (AMD EPYC, Intel Xeon)."]}